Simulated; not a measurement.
{"formula": "Sr2AgAuO4", "space_group": "C2/m", "property": "elastic stiffness", "method": {"name": "r²SCAN, from the stresses under strains of about 1% with the atoms relaxed, at 0 K", "program": "dft", "known_error": "In our tests of r²SCAN on semiconductors and insulators without moments, the bulk modulus was typically 6% from the measured one (167 crystals), and the shear modulus 4%, mostly too high (57)."}, "notes": ["The constants are the independent ones, in Voigt's notation, with x along a and y in the plane of a and b.", "The first three moduli are a polycrystal's, as Hill's means of Reuss's and Voigt's bounds, and they give the sound speeds and the Debye temperature. The hydrostatic bulk modulus is a single crystal's, in the limit of zero pressure. The minimum conductivity is Cahill's estimate of what vibrations alone would carry in the same solid fully disordered, at high temperature, and isn't the crystal's.", "An elastically stable crystal can still have unstable vibrations.", "The values leave out spin–orbit coupling.", "The remaining notes are on the crystal's structure and ground state.", "r²SCAN puts Cu's and Ag's filled d levels too high, so such a compound's gap is typically 0.8 to 1.5 eV too narrow, and can close."], "structure": {"cell": {"a": 7.261, "b": 9.529, "c": 3.612, "beta": 91.42}, "sites": [["Ag", "2a", 0, 0, 0], ["Sr", "4f", 0.25, 0.25, 0.5], ["Au", "2b", 0, 0.5, 0], ["O", "4g", 0, 0.2855, 0], ["O", "4i", 0.2509, 0, 0.73]], "relaxed_in": "r²SCAN", "starting_structure": "a calculated one, made by putting other elements into a structure from the Materials Project or the Crystallography Open Database and relaxing it with the learned potential PET-OMat"}, "values": {"bulk_modulus_GPa": 92.7, "shear_modulus_GPa": 33.6, "young_modulus_GPa": 89.9, "poisson_ratio": 0.34, "elastically_stable": true, "elastic_constants_GPa": {"C11": 141, "C12": 84.7, "C13": 73.0, "C22": 169, "C23": 48.8, "C33": 125, "C44": 23.5, "C55": 42.2, "C66": 37.0, "C15": -0.3, "C25": 4.2, "C35": 3.0, "C46": 8.6}, "density_g_per_cm3": 7.23, "hydrostatic_bulk_modulus_GPa": 91.2, "bulk_modulus_bounds_GPa": [91.2, 94.1], "shear_modulus_bounds_GPa": [31.5, 35.7], "universal_anisotropy_index": 0.71, "bulk_over_shear_modulus": 2.76, "young_moduli_along_x_y_z_GPa": [76.5, 117, 86.7], "linear_compressibilities_along_x_y_z_per_TPa": [2.41, 3.18, 5.37], "longitudinal_sound_speed_km_per_s": 4.36, "transverse_sound_speed_km_per_s": 2.16, "mean_sound_speed_km_per_s": 2.42, "debye_temperature_K": 288, "minimum_lattice_thermal_conductivity_W_per_m_K": 0.77}, "ground_state": {"method": "r²SCAN", "program": "dft", "energy_above_hull_meV_per_atom": 22, "magnetic_order": "none"}, "run_times": {"this_property": ["r²SCAN relaxation in a fixed cell for the elastic constants, 7 runs (8 atoms, 144 k-points): from 6 s (3 steps) to 12 s (4 steps) on 16 vCPUs (AMD EPYC), summing to 64 s.", "r²SCAN relaxation in a fixed cell for the elastic constants, 2 runs (8 atoms, 144 k-points): 15 s (3 steps) and 16 s (4 steps) on 4 vCPUs (AMD EPYC).", "Together these used 19 vCPU-minutes."]}}